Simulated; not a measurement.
{"formula": "B6P", "space_group": "R-3m", "property": "lattice thermal conductivity", "of": {"temperature_K": 600}, "method": {"name": "the phonons' Boltzmann equation with three-phonon, four-phonon and isotope scattering, and wave-like tunnelling between branches, on forces from r²SCAN", "program": "The DFT code, phono3py 4.13 and FourPhonon 1.3, with our own scripts for the force constants", "known_error": "In our test of r²SCAN near 300 K on 44 crystals that are bonded in three dimensions, it lay typically 13% above single crystals' measured values and 50% above polycrystals', and one in ten was off by a factor of 2."}, "notes": ["The conductivity is a mean over directions, for the perfect lattice as it is at 0 K, whether or not that survives to this temperature.", "The force constants were fitted to the forces in 86 randomly displaced supercells, with Born charges found by perturbation theory with r²SCAN.", "The strongest bonds set the cubic forces' share, which says little of a loosely held atom.", "The carriers' medians are weighted by the heat that each mode carries, and that of the free path needn't be the product of the other two. These medians follow whichever modes still carry the heat, so more scattering can raise them.", "Branches are counted from the lowest at each wavevector.", "The phonons' mesh has 441 wavevectors, and a listed mode's share of the heat is that of all its equivalent wavevectors together. The modes nearest Γ also stand for the longer waves that the mesh misses, so their shares, and those of the lowest frequencies, depend on the mesh.", "Tunnelling between branches is in the conductivity, and is left out of the shares of the heat and of the medians.", "The grains' walls are taken to scatter every phonon. The values by axis within one grain have the bulk crystal's tunnelling.", "An element's sites are numbered in the order in which the structure lists them.", "Wavevectors q are in the reciprocal axes of the conventional cell.", "The remaining notes are on the crystal's structure and ground state.", "The gap in r²SCAN is typically 20 to 30% too narrow, by our tests."], "structure": {"cell": {"a": 5.98, "c": 11.829}, "sites": [["B", "18h", 0.1046, 0.8954, 0.3826], ["B", "18h", 0.1555, 0.8445, 0.5284], ["P", "6c", 0, 0, 0.0949]], "relaxed_in": "r²SCAN", "starting_structure": "a calculated one from the Materials Project"}, "values": {"conductivity_W_per_m_K": 69, "conductivity_by_axis_W_per_m_K": {"a": 71, "b": 71, "c": 65}, "isotopically_pure_conductivity_W_per_m_K": 73, "conductivity_in_100_nm_grains_W_per_m_K": 31, "conductivity_by_axis_within_one_100_nm_grain_W_per_m_K": {"a": 31, "b": 31, "c": 29}, "frequency_below_which_heat_is_carried_in_100_nm_grains_cm-1": {"50%": 247, "90%": 470}, "percent_of_heat_by_the_lowest_three_branches_in_100_nm_grains": 63, "lattice_thermal_diffusivity_mm2_per_s": 18, "isochoric_heat_capacity_MJ_per_m3_K": 3.75, "heat_carriers": {"median_free_path_nm": 140, "median_speed_km_per_s": 7.8, "median_lifetime_ps": 18, "percent_of_heat_capacity_that_carries_half_the_heat": 0.8}, "frequency_below_which_heat_is_carried_cm-1": {"50%": 172, "90%": 389}, "percent_of_heat_by_frequency_cm-1": {"0 to 100": 16, "100 to 150": 20, "150 to 200": 21, "200 to 250": 16, "250 to 300": 8, "300 to 350": 5, "350 to 400": 5, "400 to 450": 3, "450 to 500": 2, "over 500": 4}, "percent_of_heat_by_branch": {"1": 25, "2": 32, "3": 24, "4": 3, "5": 3, "6": 2, "7 to 42": 11}, "modes_that_carry_the_most_heat": [{"branch": 3, "at": "q = (1/7, 0, 0)", "equivalent_wavevectors": 6, "frequency_cm-1": 126, "speed_km_per_s": 13, "lifetime_ps": 30, "percent_of_heat": 6.2}, {"branch": 2, "at": "q = (1/7, 0, 0)", "equivalent_wavevectors": 6, "frequency_cm-1": 81, "speed_km_per_s": 8.6, "lifetime_ps": 66, "percent_of_heat": 5.7}, {"branch": 1, "at": "q = (1/7, 0, 0)", "equivalent_wavevectors": 6, "frequency_cm-1": 80, "speed_km_per_s": 8.5, "lifetime_ps": 66, "percent_of_heat": 5.6}, {"branch": 3, "at": "q = (1/7, 0, 1/3)", "equivalent_wavevectors": 6, "frequency_cm-1": 169, "speed_km_per_s": 12, "lifetime_ps": 20, "percent_of_heat": 3.0}, {"branch": 3, "at": "q = (0, 1/7, 1/3)", "equivalent_wavevectors": 6, "frequency_cm-1": 173, "speed_km_per_s": 12, "lifetime_ps": 18, "percent_of_heat": 2.9}, {"branch": 2, "at": "q = (1/7, 0, 1/3)", "equivalent_wavevectors": 6, "frequency_cm-1": 116, "speed_km_per_s": 8.4, "lifetime_ps": 35, "percent_of_heat": 2.6}, {"branch": 2, "at": "q = (1/7, 1/7, 1/3)", "equivalent_wavevectors": 12, "frequency_cm-1": 159, "speed_km_per_s": 8.1, "lifetime_ps": 22, "percent_of_heat": 2.4}, {"branch": 1, "at": "q = (0, 0, 1/3)", "equivalent_wavevectors": 2, "frequency_cm-1": 83, "speed_km_per_s": 8.5, "lifetime_ps": 70, "percent_of_heat": 2.3}], "heat_capacity_weighted_anharmonic_linewidth_percent_of_frequency": 0.42, "cubic_forces_at_classical_thermal_displacements_percent_of_harmonic": 16, "four_phonon_percent_of_heat_carrying_phonons_scattering": 3, "tunnelling_percent_of_conductivity": 1}, "ground_state": {"method": "r²SCAN", "program": "dft", "energy_above_hull_meV_per_atom": 0, "magnetic_order": "none"}, "notes_on_the_results": {"notes": ["The conductivity would be 3% higher without four-phonon scattering, and unchanged in the relaxation-time approximation.", "Our own correction for the longest sound waves, which phono3py's mesh samples poorly, gives 17% of the conductivity.", "By the fitted force constants, the lowest optical mode at Γ is 341 cm⁻¹, moving the atoms mostly along c, with 65% of its kinetic energy on P and 35% on B (25% on B1 and 11% on B2); and the lowest mode of the waves that double the cell, at q = (1/2, 0, 1/2), is 234 cm⁻¹, moving the atoms mostly along c, with 82% of its kinetic energy on P and 18% on B.", "A separate calculation of its harmonic spectrum, by frozen waves, found no imaginary mode at its own wavevectors."]}, "run_times": {"this_property": ["Drawing of randomly displaced supercells: 2 s on 4 vCPUs (AMD EPYC).", "r²SCAN single point, 76 runs: from 5 s (56 atoms, 12 k-points) to 16 s (70 atoms, 25 k-points) on 16 vCPUs, summing to 9.9 min.", "r²SCAN single point, 14 runs: from 8 s (42 atoms, 12 k-points) to 12 s (42 atoms, 16 k-points) on 4 vCPUs (AMD EPYC), summing to 2.3 min.", "r²SCAN DFPT permittivity and Born charges with their ground state (14 atoms, 5×5×5 k-mesh, further k-points of its own for the field's response): 12 s on 16 vCPUs (Intel Xeon).", "phono3py and FourPhonon, phonon Boltzmann transport with three-phonon scattering and randomly sampled four-phonon processes, after a fit of force constants to given forces (14 atoms, 441 three-phonon q-points): 2.0 min on 16 vCPUs (AMD EPYC).", "Together these used 3.4 vCPU-hours."]}}